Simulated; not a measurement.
{"material": "amorphous SiO₂/largely crystalline HfO₂ with an oxide layer of 50% Ti and 50% U", "family": "dipole layers between amorphous silica and largely crystalline hafnia", "design": {"dopant": "U", "codopant": "Ti", "share": 50}, "added_cations_1e14_per_cm2": {"Ti": 3.63, "U": 3.63}, "method": "Learned potentials made this structure. NEP89 quenched the two films, and PET-MAD relaxed them, and then, with every mass set to 25 u, melted the middle of the stack at 5000 K, held it at 3200 K for 4.5 ps, cooled it to 1400 K in 9 ps and then to 100 K, and relaxed it. r²SCAN at 500 eV (PAW, Γ point, dipole correction) then relaxed it for up to 12 steps, towards 0.12 eV/Å. Atoms tagged 0 stayed where the potentials put them, and those tagged 2 moved as one body. The undoped stacks' and crystalline oxides' values were calculated beforehand in the DFT code, with the same PAW files. A threshold shift is the vacuum step of a blank, which is the same stack with a layer of HfO₂, less this stack's.", "check_against_measurements": "This method missed its check: for six elements, differences between mean shifts were 0.32 V off, where 0.25 was allowed and predicting no change gives 0.44. That supports a large change's direction, and not its size. The other quantities are unchecked. Measured with Ti alone, in other stacks: about +0.25 V for 1 nm of its oxide (Maeng et al., Applied Physics Letters 96, 082905, 2010). No measured shift was compared for U.", "limits": "There is no silicon channel, gate metal or fixed charge, and the layer was put at the interface by hand. The potentials have no explicit long-range electrostatics. PET-MAD's energies favour large dipoles more than r²SCAN's do, so it probably exaggerates differences between layers. The slab's free faces can set its gap. The melt's height is fixed by an assumed volume for each oxide, which the added thickness mostly repeats.", "note": "This is one small glass. Its step scatters from glass to glass by 0.6 to 1.2 V, depending on the layer, so only the mean of many is a prediction. A state's shares are as the DFT code divides it among the atoms, and another division would give other shares.", "zero_of_the_shifts": "The blank only adds HfO₂ to HfO₂, which should shift nothing, yet its vacuum step lies 0.26 ± 0.05 V from that of the stack with no layer, for an unknown cause. So the zero of these shifts is unsure by about that much, and those from the blank were mostly more negative than the measured ones. This layer's mean shift is negative from the blank and positive from the stack with no layer, so the calculation doesn't show which way it moves a threshold.", "threshold_shift_of_all_cells_V": {"mean": -0.193, "standard_error": 0.068, "cells": 116, "mean_from_the_stack_with_no_layer": 0.072}, "r2SCAN": {"vacuum_step_hafnia_less_silica_eV": -1.431, "slab_gap_eV": 1.229, "highest_filled_state_shares": {"O": 0.95, "Si": 0.0, "Hf": 0.05, "Ti": 0.0, "U": 0.0}, "lowest_empty_state_shares": {"O": 0.09, "Si": 0.0, "Hf": 0.0, "Ti": 0.0, "U": 0.9}, "threshold_shift_V": -0.475, "largest_force_left_eV_per_angstrom": 0.085, "dopants": {"Ti": {"effective_coordination_number": 4.89, "oxygen_bond_angstrom": 1.907, "share_of_its_oxygens_on_Si": 0.27, "share_of_its_oxygens_on_Hf": 0.64}, "U": {"effective_coordination_number": 5.09, "oxygen_bond_angstrom": 2.062, "share_of_its_oxygens_on_Si": 0.1, "share_of_its_oxygens_on_Hf": 0.76}}, "Si_O_Si_bridges": 42, "oxygens_on_one_Si": 12, "O_O_bonds": 0}, "structure_from_the_learned_potentials": {"cell_angstrom": [10.5, 10.5, 30.0], "elements": "O O O O O Si O Si O O O O Si O Si O Si O Si O O O O Si O Si Si Si O Si O O O Si O Si Si O Si Si O O Si O O Si O Si O O O O O O O Si Si O O O O Si O O O O O O Si O O Si O Hf O O O O Hf Hf O O Hf O O Hf O O Hf O Hf O O O O O Hf O Hf O O O O O O O Hf O O O Hf Hf Hf O O Hf O Hf Hf O O O Hf Hf Hf O O O O O O Hf Hf Hf O O Hf O O O O O O Hf O O O Ti O U O O U O O O O U O O O O Ti Ti O O U Ti O O O O", "tags": "0001011101010110011000000001011011100000001011011100110001011111101111011222212112112211212122221211222212212112211212122211112221121112111112121111111111111111111111111111", "positions_angstrom": [[1.98, 3.914, 8.089], [7.871, 2.614, 8.206], [5.545, 5.747, 6.711], [5.809, 8.194, 10.697], [4.013, 0.08, 6.13], [1.234, 0.218, 12.418], [3.504, 6.104, 9.837], [9.753, 4.829, 11.351], [9.98, 6.447, 5.329], [0.452, 9.304, 12.507], [4.756, 4.007, 8.478], [5.98, 1.896, 10.868], [0.583, 4.335, 8.818], [7.073, 10.132, 9.704], [5.441, 8.018, 12.262], [0.914, 9.46, 9.068], [7.845, 2.907, 6.592], [8.26, 1.91, 14.105], [2.264, 10.144, 9.632], [8.814, 4.104, 6.07], [8.344, 1.584, 5.756], [6.611, 7.559, 8.388], [1.002, 4.284, 5.675], [5.262, 9.753, 6.747], [1.362, 9.98, 6.554], [8.335, 0.04, 6.278], [10.143, 5.045, 6.169], [7.203, 0.608, 13.842], [5.351, 8.254, 6.123], [4.761, 3.801, 14.363], [1.834, 0.52, 10.922], [2.798, 0.661, 8.382], [9.762, 3.72, 12.561], [7.197, 0.803, 10.817], [0.648, 9.605, 16.319], [9.176, 7.733, 5.967], [5.084, 4.227, 6.909], [10.095, 8.07, 7.264], [2.203, 3.553, 6.501], [0.196, 9.522, 7.619], [6.27, 3.27, 6.341], [4.989, 9.603, 8.334], [5.321, 3.273, 11.43], [9.394, 0.018, 7.534], [7.359, 0.174, 12.295], [4.346, 4.711, 9.885], [2.123, 1.965, 6.196], [3.034, 7.315, 10.889], [3.358, 1.032, 18.637], [5.786, 4.692, 10.716], [6.756, 10.362, 6.618], [8.835, 9.25, 5.35], [1.605, 7.094, 11.574], [5.858, 7.601, 15.975], [10.26, 2.956, 8.991], [2.582, 0.539, 6.783], [6.294, 7.138, 6.84], [3.102, 8.804, 10.15], [7.734, 7.048, 6.159], [4.063, 7.158, 12.151], [8.552, 1.62, 10.503], [9.812, 2.497, 13.624], [8.556, 4.273, 10.358], [0.169, 1.327, 12.926], [8.744, 1.034, 17.331], [10.331, 5.324, 7.772], [3.772, 3.48, 10.86], [0.583, 4.892, 10.344], [8.757, 2.881, 9.526], [10.444, 3.137, 18.739], [3.7, 4.014, 6.092], [6.119, 8.863, 9.289], [6.618, 7.435, 13.169], [1.887, 7.375, 23.143], [5.385, 0.692, 24.671], [0.137, 1.005, 22.845], [5.384, 3.499, 24.609], [7.292, 0.016, 19.61], [8.888, 2.125, 23.138], [8.969, 6.622, 18.652], [0.142, 6.19, 19.962], [1.885, 0.692, 24.666], [6.962, 8.742, 20.57], [5.596, 2.173, 20.957], [5.388, 8.752, 24.617], [5.388, 7.376, 23.148], [8.493, 7.428, 16.666], [5.705, 3.499, 15.717], [3.638, 10.04, 24.243], [10.265, 5.76, 17.189], [0.139, 10.042, 24.241], [7.011, 7.511, 18.906], [3.636, 1.006, 22.851], [8.887, 5.94, 24.668], [5.382, 5.938, 24.671], [7.141, 8.784, 22.666], [0.418, 3.92, 16.682], [0.137, 6.258, 22.849], [7.508, 7.979, 14.885], [1.976, 7.569, 16.921], [1.885, 5.938, 24.664], [3.636, 6.259, 22.848], [1.883, 3.499, 24.604], [7.136, 6.26, 22.856], [8.773, 7.748, 20.885], [3.63, 3.528, 22.654], [0.134, 4.788, 24.233], [2.032, 7.493, 21.156], [0.136, 8.779, 22.663], [5.685, 0.947, 14.353], [7.038, 3.72, 20.54], [3.633, 4.789, 24.235], [5.386, 2.124, 23.142], [8.939, 2.449, 20.96], [2.056, 2.856, 17.238], [7.138, 10.042, 24.247], [1.518, 2.142, 20.886], [1.886, 2.124, 23.135], [0.097, 4.244, 20.451], [1.89, 8.75, 24.612], [8.886, 3.5, 24.607], [0.132, 3.53, 22.65], [5.303, 7.492, 17.815], [3.918, 4.914, 19.12], [0.331, 8.276, 20.397], [7.24, 2.498, 18.872], [7.135, 3.533, 22.656], [7.137, 1.01, 22.857], [8.888, 8.751, 24.62], [8.572, 4.878, 19.855], [8.578, 3.694, 16.611], [7.135, 4.79, 24.24], [3.852, 2.245, 16.62], [5.402, 1.111, 19.325], [3.86, 7.027, 19.364], [8.892, 0.693, 24.668], [10.462, 7.645, 16.123], [0.777, 0.766, 18.492], [5.409, 7.61, 21.143], [4.34, 5.792, 17.289], [4.148, 9.11, 17.691], [3.646, 8.782, 22.661], [4.935, 9.811, 20.181], [8.888, 7.378, 23.149], [5.805, 1.149, 17.138], [10.153, 8.241, 18.482], [3.504, 2.894, 14.76], [0.289, 7.504, 12.812], [7.687, 9.924, 14.819], [7.274, 2.373, 16.634], [9.608, 6.281, 12.018], [4.962, 9.448, 12.878], [9.232, 1.08, 19.301], [9.454, 7.747, 14.329], [2.571, 0.256, 13.359], [2.04, 5.057, 15.899], [4.381, 5.367, 14.291], [3.101, 6.604, 15.407], [1.24, 7.051, 14.399], [2.111, 9.208, 19.525], [4.587, 3.158, 18.353], [5.572, 4.931, 20.184], [3.669, 8.367, 20.59], [4.053, 10.263, 14.203], [10.494, 3.025, 14.985], [5.536, 3.358, 13.021], [2.245, 9.728, 17.495], [1.868, 2.167, 19.146], [3.301, 0.405, 15.978], [9.869, 10.226, 20.48], [3.58, 8.454, 14.892], [2.087, 4.25, 19.654]]}, "structure_after_r2SCAN": {"cell_angstrom": [10.5, 10.5, 30.0], "elements": "O O O O O Si O Si O O O O Si O Si O Si O Si O O O O Si O Si Si Si O Si O O O Si O Si Si O Si Si O O Si O O Si O Si O O O O O O O Si Si O O O O Si O O O O O O Si O O Si O Hf O O O O Hf Hf O O Hf O O Hf O O Hf O Hf O O O O O Hf O Hf O O O O O O O Hf O O O Hf Hf Hf O O Hf O Hf Hf O O O Hf Hf Hf O O O O O O Hf Hf Hf O O Hf O O O O O O Hf O O O Ti O U O O U O O O O U O O O O Ti Ti O O U Ti O O O O", "tags": "0001011101010110011000000001011011100000001011011100110001011111101111011222212112112211212122221211222212212112211212122211112221121112111112121111111111111111111111111111", "positions_angstrom": [[1.98, 3.914, 8.089], [7.871, 2.614, 8.206], [5.545, 5.747, 6.711], [5.817, 8.184, 10.658], [4.013, 0.08, 6.13], [1.294, 0.248, 12.357], [3.618, 6.143, 9.852], [9.789, 4.846, 11.336], [9.98, 6.447, 5.329], [0.547, 9.318, 12.401], [4.756, 4.007, 8.478], [6.054, 1.901, 10.837], [0.583, 4.335, 8.818], [7.102, 10.126, 9.69], [5.511, 8.076, 12.229], [0.914, 9.46, 9.068], [7.845, 2.907, 6.592], [8.369, 1.945, 14.104], [2.27, 10.15, 9.612], [8.814, 4.104, 6.07], [8.344, 1.584, 5.756], [6.611, 7.559, 8.388], [1.002, 4.284, 5.675], [5.262, 9.753, 6.747], [1.362, 9.98, 6.554], [8.335, 0.04, 6.278], [10.143, 5.045, 6.169], [7.297, 0.64, 13.801], [5.351, 8.254, 6.123], [4.964, 3.884, 14.251], [1.868, 0.581, 10.871], [2.798, 0.661, 8.382], [9.824, 3.759, 12.566], [7.264, 0.8, 10.788], [0.969, 9.654, 16.107], [9.176, 7.733, 5.967], [5.084, 4.227, 6.909], [10.095, 8.07, 7.264], [2.203, 3.553, 6.501], [0.196, 9.522, 7.619], [6.27, 3.27, 6.341], [4.989, 9.603, 8.334], [5.472, 3.316, 11.382], [9.394, 0.018, 7.534], [7.475, 0.19, 12.27], [4.43, 4.737, 9.884], [2.123, 1.965, 6.196], [3.113, 7.343, 10.884], [3.65, 1.108, 18.464], [5.913, 4.719, 10.63], [6.756, 10.362, 6.618], [8.835, 9.25, 5.35], [1.679, 7.049, 11.524], [6.0, 7.553, 15.819], [10.26, 2.956, 8.991], [2.582, 0.539, 6.783], [6.294, 7.138, 6.84], [3.12, 8.83, 10.156], [7.734, 7.048, 6.159], [4.104, 7.246, 12.194], [8.613, 1.616, 10.482], [9.917, 2.522, 13.592], [8.579, 4.273, 10.372], [0.212, 1.33, 12.88], [9.056, 1.213, 17.127], [10.331, 5.324, 7.772], [3.894, 3.539, 10.918], [0.611, 4.891, 10.339], [8.765, 2.89, 9.516], [10.717, 3.236, 18.572], [3.7, 4.014, 6.092], [6.138, 8.872, 9.264], [6.721, 7.508, 13.1], [2.226, 7.483, 22.958], [5.724, 0.8, 24.486], [0.476, 1.113, 22.66], [5.723, 3.607, 24.424], [7.613, 0.138, 19.366], [9.227, 2.233, 22.953], [9.211, 6.726, 18.548], [0.458, 6.302, 19.806], [2.224, 0.8, 24.481], [7.275, 8.888, 20.388], [5.939, 2.284, 20.785], [5.727, 8.86, 24.432], [5.727, 7.484, 22.963], [8.681, 7.444, 16.564], [5.88, 3.595, 15.633], [3.977, 10.148, 24.058], [10.518, 5.829, 17.065], [0.478, 10.15, 24.056], [7.281, 7.647, 18.749], [3.975, 1.114, 22.666], [9.226, 6.047, 24.483], [5.721, 6.046, 24.486], [7.48, 8.892, 22.481], [0.68, 4.004, 16.556], [0.476, 6.366, 22.664], [7.664, 8.006, 14.791], [2.212, 7.576, 16.835], [2.224, 6.046, 24.479], [3.975, 6.367, 22.663], [2.222, 3.607, 24.419], [7.475, 6.368, 22.671], [9.084, 7.858, 20.661], [3.969, 3.636, 22.469], [0.473, 4.896, 24.048], [2.361, 7.624, 20.971], [0.475, 8.887, 22.478], [5.794, 1.04, 14.275], [7.345, 3.839, 20.376], [3.972, 4.897, 24.05], [5.724, 2.232, 22.957], [9.27, 2.551, 20.764], [2.348, 3.005, 17.122], [7.477, 10.15, 24.062], [1.834, 2.202, 20.708], [2.224, 2.232, 22.95], [0.414, 4.358, 20.294], [2.229, 8.858, 24.427], [9.224, 3.608, 24.422], [0.471, 3.638, 22.465], [5.56, 7.54, 17.689], [4.201, 4.998, 18.988], [0.652, 8.366, 20.203], [7.548, 2.648, 18.675], [7.474, 3.641, 22.471], [7.476, 1.118, 22.672], [9.227, 8.859, 24.435], [8.884, 4.987, 19.705], [8.691, 3.92, 16.444], [7.474, 4.897, 24.055], [4.125, 2.34, 16.486], [5.702, 1.23, 19.157], [4.148, 7.102, 19.226], [9.23, 0.801, 24.483], [10.657, 7.699, 16.024], [1.05, 0.845, 18.3], [5.736, 7.74, 20.954], [4.542, 5.832, 17.158], [4.445, 9.177, 17.526], [3.984, 8.89, 22.476], [5.26, 9.94, 20.02], [9.227, 7.486, 22.964], [6.09, 1.253, 16.994], [10.453, 8.326, 18.27], [3.706, 2.973, 14.625], [0.38, 7.524, 12.732], [7.754, 9.956, 14.792], [7.526, 2.5, 16.474], [9.652, 6.305, 11.997], [5.073, 9.538, 12.791], [9.551, 1.2, 19.104], [9.613, 7.832, 14.256], [2.621, 0.3, 13.305], [2.25, 5.124, 15.706], [4.586, 5.451, 14.178], [3.314, 6.686, 15.268], [1.411, 7.099, 14.308], [2.41, 9.333, 19.352], [4.852, 3.215, 18.268], [5.908, 5.058, 19.976], [4.003, 8.482, 20.443], [4.155, 10.369, 14.098], [10.644, 3.022, 14.943], [5.799, 3.442, 12.953], [2.518, 9.743, 17.305], [2.184, 2.234, 18.982], [3.515, 0.528, 15.872], [10.144, 10.326, 20.275], [3.698, 8.619, 14.864], [2.366, 4.335, 19.523]]}, "run_times": ["melt and quench of 2 cells with the learned potential PET-MAD, 64 runs (172 atoms): 2,239 to 7,518 s each on 4 vCPUs (AMD EPYC, Intel Xeon).", "r²SCAN relaxation, 127 runs (172 atoms): 419 to 7,161 s each on 16 vCPUs (AMD EPYC, Intel Xeon).", "HSE06 single point, 3 runs (172 atoms): 728 to 854 s each on 16 vCPUs (AMD EPYC)."]}